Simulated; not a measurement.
{"formula": "CaMgInGa", "space_group": "F-43m", "property": "optical response and colour of a metal", "method": {"name": "r²SCAN", "program": "dft", "known_error": "In our tests on 21 metals, its reflectance near 633 nm missed the measured one by 4 percentage points in the median, but by 19 to 28 in copper, TiN and AuAl₂, and in an earlier test by 38 in VN."}, "notes": ["The spectrum is that of independent particles, without local fields or spin–orbit coupling. The free electrons' damping isn't calculated, but taken as 0.1 eV. The transitions between bands are smeared by 0.1 eV, and their lifetimes, which would smooth peaks and dips, are left out.", "A reflectance is a flat surface's at normal incidence, and the colour is that of its mirror reflection in daylight. They and ε are means over polarisations. The film is free-standing and has that mean ε, and the sunlight is AM1.5G. The sphere is far smaller than the wavelength, and a value for a range is a mean over photon energy. The dip is the lowest clear local minimum from 390 to 750 nm, and its place is only rough.", "The lowest plasmon is taken as the first energy at which ε₁ rises through zero with an ε₂ under 2, or under 5 if that zero is sharp. The strongest peak of energy loss can lie far higher. Over 8 eV ε₁ often grazes zero, so the plasmon can be many eV wide, and another zero could have counted. Its energy hasn't been tested against measurement."], "values": {"unscreened_plasma_energy_of_free_electrons_eV": 4.02, "lowest_plasmon_eV": 11.93, "interband_onset_eV": null, "reflectance_percent": {"450 nm": 48, "550 nm": 79, "633 nm": 84, "650 nm": 85}, "permittivity_at_633_nm": {"ε1": -19, "ε2": 8.1}, "dip_in_reflectance": {"wavelength_nm": 420, "reflectance_percent": 42}, "interband_ε2": {"0.5 eV": 227, "0.75 eV": 54, "1 eV": 33, "1.25 eV": 28, "1.5 eV": 18, "2 eV": 7.5, "3 eV": 11, "5 eV": 3.1}, "plasmonic_quality_−ε1/ε2_at_633_nm": 2.3, "colour_CIELAB": {"L*": 91, "a*": -4, "b*": 24, "C*": 25}, "sunlight_absorbed_by_an_opaque_piece_percent": 20, "daylight_through_a_10_nm_film_percent": 41, "absorption_of_a_small_sphere_in_water_um2_per_um3": {"400 to 700 nm": 24, "700 to 1350 nm": 2.0}, "mean_interband_ε2_from_800_to_2500_nm": 52}, "structure": {"cell": {"a": 7.192}, "sites": [["Ca", "4a", 0, 0, 0], ["Mg", "4b", 0.5, 0.5, 0.5], ["In", "4c", 0.25, 0.25, 0.25], ["Ga", "4d", 0.75, 0.75, 0.75]], "relaxed_in": "r²SCAN", "starting_structure": "a calculated one from the Alexandria database"}, "ground_state": {"method": "r²SCAN", "program": "dft", "energy_above_hull_meV_per_atom": 112, "magnetic_order": "none"}, "notes_on_the_results": {"notes": ["With the transitions between bands, the lowest plasmon lies at 11.93 eV, where the mean ε₁ rises through zero and ε₂, with the free electrons' part, is 0.18.", "Up to 8 eV, the mean ε₂ of the transitions between bands has a local peak of 14 at 3.2 eV. It is already over 1 at 0.3 eV, the lowest energy that is looked at, so no onset is given. A clear window, in which it stays under 1 just above the plasmon, is looked for only where the plasmon lies under 5 eV.", "Between 0.5 and 5 eV, a small sphere of it in water absorbs with its most prominent peak at 2.66 eV, where its cross-section for each volume is 46 μm² per μm³ and ε is −4.3 + 6.0i. By 5 eV that cross-section has risen further, to 124. The sphere's plasmon needs ε₁ near −3.5 and a small ε₂."]}, "run_times": {"this_property": ["r²SCAN single point with independent-particle optics (4 atoms, 7×7×7 k-mesh, 56 bands, k·p interpolation between the k-points): 26 s on 4 vCPUs (AMD EPYC)."]}}